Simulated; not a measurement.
{"formula": "CuMnO2", "space_group": "C2/m", "property": "relaxed structure and ground state", "method": {"name": "revPBE", "program": "dft", "in_general": "The crystal is relaxed with density functional theory in a plane-wave PAW code, using revPBE, a GGA functional, with spin. DFT starts from a learned potential's guess (PET-MAD or PET-OMat) where that lies near the starting structure, and from the starting structure too where the guess goes far. A few collinear magnetic orders are tried wherever a moment survives, and the relaxation keeps the starting symmetry unless such an order lowers it. All this is at 0 K, for perfectly ordered crystals, without zero-point energy, spin–orbit coupling, a Hubbard U or long-range dispersion forces."}, "structure": {"cell": {"a": 5.842, "b": 2.903, "c": 5.947, "beta": 103.6}, "sites": [["Cu", "2a", 0, 0, 0], ["Mn", "2d", 0, 0.5, 0.5], ["O", "4i", 0.0884, 0, 0.3207]], "relaxed_in": "revPBE", "starting_structure": "a calculated one from the Materials Project", "before_relaxation": {"space_group": "C2/m", "cell": {"a": 5.575, "b": 2.893, "c": 5.875, "beta": 103.97}, "sites": [["Cu", "2a", 0, 0, 0], ["Mn", "2d", 0, 0.5, 0.5], ["O", "4i", 0.095, 0, 0.32]]}}, "values": {"volume_Å3_per_atom": 12.25, "density_g_per_cm3": 5.1, "formation_energy_eV_per_atom": -1.13, "band_gap_eV": 0.76, "least_direct_gap_eV": 1.03, "magnetic_order": "antiferromagnetic", "net_spin_moment_μB_per_formula_unit": 0.0, "largest_atomic_spin_moment_μB": 3.16}, "notes_on_the_results": {"notes": ["Relaxed CuMnO₂: space group C2/m, 4 atoms in the primitive cell, 12.25 Å³ per atom, 5.10 g/cm³", "Neighbours: Cu has 2 O at 1.85 Å (180° apart) and 2 Cu at 2.90 Å. Mn has 6 O (4 at 1.94 and 2 at 2.39 Å) [MnO₆ octahedron, uneven bonds, angles 83 to 97°]. O has 1 Cu at 1.85 Å and 3 Mn (2 at 1.94 and 1 at 2.39 Å). The shortest Mn–Mn distance is 2.90 Å and Cu–Mn 3.31 Å.", "The strongest bonds, judged by their lengths, form a three-dimensional network, which would be layers without the Mn–O bonds of 2.39 Å or more.", "Formation energy: −1.130 eV per atom, from fcc Cu (space group Fm-3m), α-Mn (space group I-43m, taken as ferrimagnetic, unlike the real metal) and O₂ molecules.", "Magnetism: antiferromagnetic, with no net moment. Spins are opposed in all of the Mn–Mn pairs at 2.90 Å and in half at 3.26 Å. The spins form alternating (110) layers, 2.6 Å apart. The moments within atomic spheres, whose radii are about 0.4 of each atom's shortest bond and so grow with it, are Mn ±3.16, O ±0.03 μB.", "This is the lowest state found from nine collinear starts. On the structure relaxed from parallel spins, rougher runs with fewer k-points give the states these energies in meV per Mn, by the share of Mn–Mn pairs that are opposed: this order (all at 2.93 Å, half at 3.27 Å, half at 5.85 Å and none at 5.93 Å), −66; all at 2.93 Å, half at 3.27 Å, half at 5.85 Å and all at 5.93 Å, −65; all at 2.93 Å, half at 3.27 Å, none at 5.85 Å and none at 5.93 Å, −64; half at 2.93 Å, 1/4 at 3.27 Å, 3/4 at 5.85 Å and none at 5.93 Å, −34; parallel, 0. With each relaxed and with the full k-points, this state lies 70 meV per Mn below parallel spins. The list leaves out further states, from −20 up.", "This order strains the crystal by up to 0.3%, which is averaged out in the structure above.", "Band gap (revPBE): 0.76 eV, indirect. The least direct gap is 1.03 eV. That is in the zone of the magnetic cell, which is twice as large as the crystal's primitive cell and folds its bands."]}, "run_times": {"this_calculation": ["revPBE single point, 15 runs (spin-polarised): from 5 s (4 atoms, 288 k-points, light settings) to 11 s (4 atoms, 960 k-points) on 4 vCPUs (AMD EPYC), summing to 1.9 min.", "revPBE single point, 2 runs (spin-polarised): 6 s (16 atoms, 100 k-points, light settings) and 16 s (8 atoms, 400 k-points) on 16 vCPUs (AMD EPYC).", "revPBE relaxation, 2 runs (spin-polarised): 8 s (4 atoms, 768 k-points, 7 steps) and 16 s (8 atoms, 192 k-points, 6 steps) on 16 vCPUs (Intel Xeon).", "revPBE single point with band energies, 3 runs (8 atoms, 400 k-points, spin-polarised): from 6 s (bands at 30 k-points) to 12 s (bands at 645 k-points) on 16 vCPUs, summing to 29 s.", "Together these used 27 vCPU-minutes."]}}